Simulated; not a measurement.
{"formula": "YScPd4Sn2", "space_group": "R-3m", "property": "Mössbauer parameters", "of": {"nucleus": "119Sn"}, "method": {"name": "r²SCAN", "program": "dft", "known_error": "In our tests its isomer shifts missed 27 measured ones by 0.12 mm/s on average, and its splittings were typically a quarter off, and too large for tin(II)."}, "notes": ["The parameters are for atoms at rest. Velocities are for the γ ray of 23.87 keV. The splitting has the sign of eQVzz, for the excited level's tabulated quadrupole moment Q of −132 mb (Stone, IAEA, INDC(NDS)-0833, 2021).", "The isomer shift is against CaSnO₃ or SnO₂, from the density at the nucleus by a straight line that is fitted to the measured shifts of 27 sites. How well it ranks similar crystals hasn't been tested.", "Spin–orbit coupling is left out, which can move the gradients at and beside Sn. In our tests it moved some heavy elements' by next to nothing, and Bi's in Bi₂Se₃ by over half."], "values": {"sites": {"Sn": {"isomer_shift_mm_per_s": 1.5, "quadrupole_splitting_mm_per_s": -0.43, "Vzz_1e21_V_per_m2": 5.22, "asymmetry": 0, "Vzz_axis": "along c (towards a neighbouring Pd)"}}}, "structure": {"cell": {"a": 4.655, "c": 23.646}, "sites": [["Y", "3a", 0, 0, 0], ["Sc", "3b", 0, 0, 0.5], ["Pd", "6c", 0, 0, 0.1271], ["Pd", "6c", 0, 0, 0.3863], ["Sn", "6c", 0, 0, 0.2481]], "relaxed_in": "r²SCAN", "starting_structure": "a calculated one from the Alexandria database"}, "ground_state": {"method": "r²SCAN", "program": "dft", "energy_above_hull_meV_per_atom": 14, "magnetic_order": "none"}, "notes_on_the_results": {"notes": ["By Löwdin's projections, Sn's valence shell holds 1.35 s and 3.10 p electrons, of which the p orbital along the axis of Vzz holds 1.02 electrons, and the two across it 1.04 each on average. These counts move charge from anions to cations, so they compare only between sites with like neighbours, and to about 0.03 electron. In our tests an imbalance of under 0.2 electron followed the gradient poorly. In a few test crystals an s electron was worth about +3.6 mm/s of shift, and a p electron −0.4."]}, "run_times": {"this_property": ["r²SCAN single point with electric field gradients, 2 runs (8 atoms): 7 s (1,372 k-points) and 15 s (2,916 k-points) on 16 vCPUs (AMD EPYC).", "r²SCAN single point (8 atoms, 784 k-points): 26 s on 4 vCPUs (AMD EPYC).", "Together these used 7.6 vCPU-minutes."]}}